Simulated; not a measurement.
{"formula": "Sr4Fe3MoO12", "space_group": "P4/mmm", "property": "phonon spectrum", "method": {"name": "harmonic phonons by finite displacements in r²SCAN+U", "program": "Our DFT code for the forces and phonopy 4.13 for the interpolation, with our own scripts for the force constants and sums", "known_error": "In our tests of r²SCAN, 11 of 136 crystals with a measured structure had an imaginary mode, and in 7 crystals whose lowest mode was at 20i to 73i cm⁻¹, VASP's lay within 9 cm⁻¹ of it."}, "notes": ["The force constants are from frozen waves at 6 distinct wavevectors, on a superlattice that is at least 11 Å across.", "The LO–TO splitting is from Born charges and ε∞ found by perturbation theory in our DFT code with PBEsol+U, on the crystal as relaxed in PBEsol+U, with a U of 3.5 eV on Fe and 4.38 eV on Mo, so the longitudinal modes and the highest frequency are less sure than the rest.", "The zone's boundary is listed only where a wave doubles the cell.", "The forces are those of its calculated ferrimagnetic order at 0 K.", "The dispersion's lines are in the reciprocal axes of the conventional cell, and run from Γ up to the wave that doubles the primitive cell. A point with * is interpolated, which is least sure for the lowest branches, and can make a real mode imaginary. At ζ = 0 the longitudinal modes have their shift for that direction.", "A negative frequency is an imaginary one.", "The remaining notes are on the crystal's structure and ground state.", "In our tests on oxides, the gap in r²SCAN with a U missed measured ones by 0.5 eV on average, and was about as often too wide as too narrow.", "r²SCAN+U can choose the wrong magnetic order, or give one to a crystal that really has none."], "caution": "Some of these results are doubtful; see the notes after them.", "values": {"has_imaginary_modes": true, "most_imaginary_frequency_cm-1": -133, "most_imaginary_at": "Γ", "highest_frequency_cm-1": 866, "optical_frequencies_at_gamma_cm-1": [-133, -87, -87, 100, 102, 102, 103, 105, 105, 118, 118, 130, 133, 133, 133, 147, 147, 167, 170, 190, 190, 220, 220, 223, 234, 246, 246, 246, 274, 274, 274, 274, 282, 321, 321, 331, 365, 365, 402, 402, 407, 428, 431, 431, 434, 450, 453, 513, 556, 556, 572, 602, 617, 617, 625, 723, 866], "frequencies_at_zone_boundary_cm-1": {"Z": [-132, 71, 71, 74, 74, 99, 109, 109, 110, 112, 112, 118, 122, 122, 124, 124, 127, 130, 155, 155, 161, 161, 186, 191, 191, 209, 242, 242, 243, 247, 261, 261, 268, 272, 272, 277, 337, 337, 370, 370, 400, 402, 402, 425, 426, 426, 428, 439, 443, 456, 541, 557, 557, 572, 611, 617, 617, 721, 747, 866], "M": [-53, -53, 92, 94, 101, 106, 106, 107, 107, 109, 109, 109, 133, 133, 135, 145, 150, 175, 175, 176, 212, 224, 224, 233, 237, 240, 240, 253, 266, 266, 268, 275, 275, 275, 278, 278, 329, 329, 347, 363, 365, 395, 395, 406, 416, 453, 453, 455, 455, 460, 506, 543, 543, 581, 614, 615, 615, 673, 775, 844], "R": [88, 92, 97, 97, 98, 99, 101, 106, 106, 108, 114, 116, 119, 122, 124, 133, 140, 151, 156, 164, 180, 181, 183, 196, 237, 240, 246, 256, 261, 262, 274, 275, 275, 284, 285, 325, 341, 342, 345, 359, 379, 381, 384, 410, 412, 437, 437, 444, 472, 485, 488, 504, 516, 561, 632, 634, 637, 701, 803, 857], "X": [89, 90, 91, 93, 99, 99, 105, 108, 112, 112, 112, 121, 122, 122, 128, 136, 144, 147, 170, 171, 179, 179, 202, 214, 217, 219, 238, 256, 256, 263, 263, 278, 284, 288, 295, 318, 328, 335, 338, 362, 362, 385, 395, 416, 419, 441, 444, 447, 456, 489, 502, 510, 528, 561, 619, 632, 633, 688, 799, 857], "A": [91, 91, 92, 95, 107, 110, 115, 115, 116, 118, 118, 128, 128, 135, 136, 136, 160, 160, 175, 188, 188, 189, 224, 229, 234, 242, 242, 249, 249, 257, 261, 261, 274, 285, 285, 330, 336, 348, 355, 355, 363, 370, 387, 387, 414, 443, 452, 452, 455, 455, 492, 547, 547, 585, 613, 613, 626, 692, 780, 844]}, "dispersion_cm-1": {"(ζ, 0, 0)": {"ζ = 0": [-133, -87, -87, 0, 0, 0, 100, 102, 102, 103, 105, 105, 118, 127, 130, 133, 133, 133, 147, 165, 167, 170, 190, 203, 220, 223, 234, 246, 246, 247, 261, 274, 274, 274, 282, 321, 321, 331, 360, 365, 375, 402, 405, 407, 428, 431, 431, 434, 450, 453, 513, 556, 568, 572, 602, 617, 625, 688, 723, 866], "ζ = 1/4*": [-80, -39, 19, 56, 59, 96, 96, 103, 103, 106, 115, 122, 124, 127, 130, 134, 136, 145, 162, 164, 168, 198, 203, 207, 212, 233, 238, 240, 244, 251, 255, 268, 271, 286, 294, 323, 336, 343, 348, 354, 366, 385, 406, 421, 426, 436, 437, 439, 451, 459, 511, 537, 540, 566, 622, 622, 625, 687, 760, 864], "ζ = 1/2": [89, 90, 91, 93, 99, 99, 105, 108, 112, 112, 112, 121, 122, 122, 128, 136, 144, 147, 170, 171, 179, 179, 202, 214, 217, 219, 238, 256, 256, 263, 263, 278, 284, 288, 295, 318, 328, 335, 338, 362, 362, 385, 395, 416, 419, 441, 444, 447, 456, 489, 502, 510, 528, 561, 619, 632, 633, 688, 799, 857]}, "(ζ, ζ, 0)": {"ζ = 0": [-133, -87, -87, 0, 0, 0, 100, 102, 102, 103, 105, 105, 118, 127, 130, 133, 133, 133, 147, 165, 167, 170, 190, 203, 220, 223, 234, 246, 246, 247, 261, 274, 274, 274, 282, 321, 321, 331, 360, 365, 375, 402, 405, 407, 428, 431, 431, 434, 450, 453, 513, 556, 568, 572, 602, 617, 625, 688, 723, 866], "ζ = 1/4*": [-72, 74, 80, 83, 99, 99, 102, 105, 114, 114, 120, 122, 122, 127, 135, 136, 137, 162, 165, 166, 182, 183, 209, 212, 224, 228, 238, 253, 254, 257, 257, 265, 274, 281, 283, 323, 325, 334, 352, 354, 363, 377, 415, 415, 419, 435, 443, 445, 462, 469, 509, 512, 554, 586, 615, 619, 619, 683, 771, 859], "ζ = 1/2": [-53, -53, 92, 94, 101, 106, 106, 107, 107, 109, 109, 109, 133, 133, 135, 145, 150, 175, 175, 176, 212, 224, 224, 233, 237, 240, 240, 253, 266, 266, 268, 275, 275, 275, 278, 278, 329, 329, 347, 363, 365, 395, 395, 406, 416, 453, 453, 455, 455, 460, 506, 543, 543, 581, 614, 615, 615, 673, 775, 844]}, "(0, 0, ζ)": {"ζ = 0": [-133, -87, -87, 0, 0, 0, 100, 102, 102, 103, 105, 105, 118, 118, 133, 133, 133, 147, 147, 155, 167, 171, 190, 190, 220, 220, 234, 238, 246, 246, 274, 274, 274, 274, 282, 321, 321, 321, 365, 365, 402, 402, 407, 408, 428, 431, 431, 440, 450, 453, 544, 556, 556, 572, 602, 617, 617, 721, 723, 866], "ζ = 1/4*": [-132, -34, -34, 42, 42, 70, 92, 92, 99, 106, 110, 110, 120, 120, 128, 128, 131, 154, 154, 154, 169, 188, 188, 200, 210, 210, 228, 228, 228, 238, 269, 269, 277, 277, 280, 304, 330, 330, 367, 367, 402, 402, 403, 416, 429, 429, 432, 433, 450, 454, 542, 557, 557, 572, 606, 617, 617, 719, 737, 866], "ζ = 1/2": [-132, 71, 71, 74, 74, 99, 109, 109, 110, 112, 112, 118, 122, 122, 124, 124, 127, 130, 155, 155, 161, 161, 186, 191, 191, 209, 242, 242, 243, 247, 261, 261, 268, 272, 272, 277, 337, 337, 370, 370, 400, 402, 402, 425, 426, 426, 428, 439, 443, 456, 541, 557, 557, 572, 611, 617, 617, 721, 747, 866]}}, "density_of_states": {"bin_width_cm-1": 50, "percent_of_modes": [1, 8, 19, 10, 10, 11, 6, 7, 9, 5, 4, 2, 5, 1, 1, 1, 0, 1], "percent_imaginary": 1.1}, "mean_frequency_cm-1": null, "zero_point_energy_meV_per_atom": null, "vibrational_entropy_J_per_K_mol_atoms": null, "isochoric_heat_capacity_J_per_K_mol_atoms": null}, "structure": {"cell": {"a": 5.517, "c": 7.929}, "sites": [["Sr", "4i", 0, 0.5, 0.236], ["Fe", "1a", 0, 0, 0], ["Fe", "1b", 0, 0, 0.5], ["Fe", "1c", 0.5, 0.5, 0], ["Mo", "1d", 0.5, 0.5, 0.5], ["O", "2g", 0, 0, 0.2476], ["O", "2h", 0.5, 0.5, 0.2606], ["O", "4j", 0.2577, 0.2577, 0], ["O", "4k", 0.2565, 0.2565, 0.5]], "relaxed_in": "r²SCAN+U (U = 2.5 eV on Fe and 2.7 eV on Mo)", "starting_structure": "a calculated one from the Materials Project"}, "ground_state": {"method": "r²SCAN+U", "program": "our DFT code", "energy_above_hull_meV_per_atom": 8, "magnetic_order": "ferrimagnetic"}, "notes_on_the_results": {"notes": ["There are imaginary modes at 3 of the 6 wavevectors that were calculated. The lowest calculated mode is 133i cm⁻¹ at Γ. It has 100% of its kinetic energy on O, and moves the atoms mostly perpendicular to c. O moves furthest. So the crystal would distort at 0 K, unless zero-point motion prevents it. Heat can make such a structure stable, which harmonic phonons can't show.", "The optical frequencies at Γ are without the shift of the longitudinal modes, which takes none above the highest.", "The sums over the modes don't count as values, since they need every mode to be real. With every imaginary mode, which is 1.1% of all, taken as a real one of the same size, the sums over the zone give a mean frequency of 303 cm⁻¹, a zero-point energy of 56.4 meV per atom, and at 298 K an entropy of 23.4 and a heat capacity of 20.3 J/(K·mol of atoms). The lowest gap in the spectrum runs from 637 to 673 cm⁻¹."]}, "run_times": {"this_property": ["Our DFT code, r²SCAN+U single point, 57 runs (spin-polarised): from 20 s (20 atoms, 256 k-points) to 2.9 min (40 atoms, 128 k-points) on 16 vCPUs (AMD EPYC), summing to 1.9 h.", "Our DFT code, PBEsol+U single point, 6 runs (20 atoms, spin-polarised): from 9 s (36 k-points, light settings) to 59 s (256 k-points) on 4 vCPUs, summing to 2.6 min.", "Our DFT code, PBEsol+U search for the lowest filling of the orbitals, 2 runs (20 atoms, 18 k-points, spin-polarised, light settings): 14 to 26 s each on 4 vCPUs.", "Our DFT code, PBEsol+U relaxation (20 atoms, 72 k-points, spin-polarised, 7 steps): 13 s on 16 vCPUs (AMD EPYC).", "Our DFT code, PBEsol+U single point with band energies, 2 runs (20 atoms, 150 k-points, spin-polarised): 13 s (bands at 29 k-points) and 18 s (bands at 80 k-points) on 16 vCPUs (AMD EPYC).", "Our DFT code, PBEsol+U single point with band energies (20 atoms, 150 k-points, bands at 6 k-points, spin-polarised): 27 s on 4 vCPUs (AMD EPYC).", "Our DFT code, PBEsol+U DFPT permittivity and Born charges with their ground state (20 atoms, 150 k-points, 384-point k-mesh for the density and further k-points of its own for the field's response, spin-polarised): 90 s on 32 vCPUs (AMD EPYC).", "phonopy, phonon spectrum and thermal properties from given force constants (20 atoms): 4 s on 4 vCPUs (AMD EPYC).", "phonopy, phonon density of states from given force constants (20 atoms): 3 s on 4 vCPUs (AMD EPYC).", "phonopy, phonon dispersion from given force constants (20 atoms): 2 s on 4 vCPUs (AMD EPYC).", "Together these used 32 vCPU-hours."]}}